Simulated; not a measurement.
{"material": "CuPd(110) on ZrN(001) (rock salt structure)", "family": "metal films on conducting carbides and nitrides", "design": {"metal": "CuPd(110)", "substrate": "ZrN(001)"}, "interface": "CuPd(110) on ZrN(001) (rock salt structure)", "metal_structure": "caesium chloride", "model": "A clean film on a clean face, at 0 K. It is strained to a common cell with at least six of its atoms to a layer, and never to a smaller one or a multiple of that, even where the two lattices match, so it usually meets the face at many different sites. The work of adhesion is the work to part them, or twice the metal's surface energy if that is less. The contact angle follows from it by the Young–Dupré equation.", "method": "r²SCAN+rVV10 with PAW at 450 eV, in the DFT code. The learned potential PET-MAD searched for the face's reconstruction and the film's placing, and DFT relaxed the lowest that it found, with the ceramic's lower half held and the film's outer layers rigid. There is no dipole correction. Each material's crystal and surface energy, and an insulator's band edges, were calculated once beforehand, and aren't among this design's timed runs.", "check_against_measurements": {"summary": "The work of adhesion was compared with published wetting, mostly read at second hand (Samsonov 1980, Xiao 1996, Nicholas 1998, Frage 2002, and others). Nearly all is of liquid drops, whose works were divided by 0.78, the median ratio of the liquids' measured tensions to the calculated surface energies. Only six pairs on these crystals were scored, too few for a verdict. Changes between Ag, Cu, Co and Ni on TiN were 0.89 J/m² off, against 1.68 for predicting none. The one change of substrate was 2.7 J/m² off, against a single doubtful angle for Co on ZrN, so the least change is supported only for a change of metal. On TiN and TiC, Ag, Cu, Co and Sn came out 0.5 to 1.2 J/m² too high. Pairs that reacted in the laboratory or were disputed were left out, though some are allowed here, such as Co on TiC. The angle was not scored, and the height is unchecked. Those six are all on the rock salt structure. Two that were found later, Cu on Mo₂C and Ag on Ti₂SnC, were missed by 0.1 and 0.2 J/m². The second was calculated to wet fully, so its value is just twice silver's surface energy. The other structures are unchecked, as are films of Sb, Bi and compounds.", "properties": {"work of adhesion": {"bar": "missed, with an error in a change of 1.30 J/m² where at most 0.45 was allowed, on 4 independent changes where 8 were needed", "least_change_taken_as_resolved": "1.5 J/m²"}}}, "warnings": ["The film is perfectly ordered, and none of its elements is let gather at a face. Its contact angle is only formal."], "work_of_adhesion_J_per_m2": 2.94, "work_to_part_J_per_m2": 2.94, "work_to_part_before_sides_relax_J_per_m2": 3.88, "work_to_part_by_PET_MAD_J_per_m2": 2.04, "given_back_as_sides_relax_J_per_m2": {"film": 0.09, "ceramic": 0.85}, "contact_angle_degrees": 59, "metal_surface_energy_J_per_m2": 1.95, "ceramic_surface_energy_mean_of_both_faces_J_per_m2": 1.92, "first_layer_above_highest_ceramic_atom_angstrom": 2.37, "first_layer_to_nearest_ceramic_atom": {"Cu–Zr": {"least_angstrom": 2.65, "mean_angstrom": 2.8, "film_atoms": 5, "film_atoms_near_the_least": 5, "near_means_within_angstrom": 0.35}, "Cu–N": {"least_angstrom": 2.71, "mean_angstrom": 3.02, "film_atoms": 5, "film_atoms_near_the_least": 2, "near_means_within_angstrom": 0.35}, "Pd–Zr": {"least_angstrom": 2.63, "mean_angstrom": 2.73, "film_atoms": 5, "film_atoms_near_the_least": 4, "near_means_within_angstrom": 0.35}, "Pd–N": {"least_angstrom": 2.28, "mean_angstrom": 2.95, "film_atoms": 5, "film_atoms_near_the_least": 1, "near_means_within_angstrom": 0.35}}, "in_the_top_angstrom_of_a_cell_of_the_bare_face": "1 N and 1 Zr", "area_angstrom2": 62.9, "film_principal_strains": [0.0352, -0.024], "angle_as_laid_between_film_shortest_in_plane_bond_and_face_shortest_repeat_degrees": 7.1, "k_mesh": [4, 3, 1], "crystals": ["CuPd is indexed in Pm-3m, with a = 2.966 Å, as DFT relaxed it. It started from the Crystallography Open Database's entry 9008813, which PET-MAD relaxed first."], "structure_relaxed_by_PET_MAD": {"cell_angstrom": [[3.237, 6.473, 0.0], [-6.473, 6.473, 0.0], [0.0, 0.0, 26.911]], "elements": ["Zr", "Zr", "Zr", "Zr", "Zr", "Zr", "N", "N", "N", "N", "N", "N", "Zr", "Zr", "Zr", "Zr", "Zr", "Zr", "N", "N", "N", "N", "N", "N", "Zr", "Zr", "Zr", "Zr", "Zr", "Zr", "N", "N", "N", "N", "N", "N", "Zr", "Zr", "Zr", "Zr", "Zr", "Zr", "N", "N", "N", "N", "N", "N", "Pd", "Pd", "Pd", "Pd", "Pd", "Cu", "Cu", "Cu", "Cu", "Cu", "Pd", "Pd", "Pd", "Pd", "Pd", "Cu", "Cu", "Cu", "Cu", "Cu", "Pd", "Pd", "Pd", "Pd", "Pd", "Cu", "Cu", "Cu", "Cu", "Cu", "Pd", "Pd", "Pd", "Pd", "Pd", "Cu", "Cu", "Cu", "Cu", "Cu"], "positions_angstrom": [[-1.618, 4.854, 5.649], [-1.618, 8.091, 5.649], [-1.618, 11.328, 5.649], [-4.855, 8.091, 5.649], [1.618, 4.854, 5.649], [1.618, 8.091, 5.649], [-3.236, 6.472, 5.5], [-3.236, 9.709, 5.5], [-3.236, 12.946, 5.5], [0.0, 3.236, 5.5], [0.0, 6.472, 5.5], [0.0, 9.709, 5.5], [-3.236, 3.236, 7.828], [-3.236, 6.473, 7.828], [-3.236, 9.71, 7.828], [0.0, 0.0, 7.828], [0.0, 3.236, 7.828], [0.0, 6.473, 7.828], [-1.618, 4.855, 7.828], [-1.618, 8.091, 7.828], [-4.855, 4.855, 7.828], [-4.855, 8.091, 7.828], [1.618, 4.855, 7.828], [-1.618, 1.618, 7.828], [-1.615, 4.855, 10.112], [-1.622, 8.094, 10.117], [-4.857, 4.854, 10.11], [-4.852, 8.09, 10.119], [1.614, 4.854, 10.116], [-1.62, 1.617, 10.108], [-3.23, 6.47, 10.225], [-3.24, 9.712, 10.224], [-0.003, -0.002, 10.241], [0.003, 3.23, 10.231], [0.001, 6.479, 10.231], [-3.23, 3.239, 10.238], [0.002, 9.761, 12.554], [-3.225, 6.492, 12.578], [-3.241, 9.672, 12.59], [3.24, 6.421, 12.55], [0.005, 3.225, 12.564], [-0.013, 6.489, 12.569], [-1.601, 4.845, 12.333], [-1.622, 8.116, 12.315], [-4.855, 4.853, 12.314], [-4.847, 8.064, 12.32], [1.604, 4.861, 12.343], [-1.615, 1.621, 12.346], [-2.953, 10.602, 15.106], [-4.906, 14.48, 14.653], [-0.397, 11.862, 15.067], [-2.288, 15.775, 15.081], [-4.304, 19.637, 15.079], [-7.2, 15.731, 15.122], [-2.633, 13.199, 15.159], [-4.588, 17.073, 14.96], [-0.064, 14.469, 15.102], [-5.235, 11.872, 14.941], [-1.993, 8.637, 17.231], [-3.967, 12.492, 17.189], [-5.867, 16.436, 17.181], [-1.358, 13.828, 17.241], [-3.295, 17.705, 17.141], [-1.67, 11.238, 17.226], [-3.695, 15.066, 17.092], [-5.578, 19.006, 17.205], [-1.024, 16.397, 17.217], [-6.13, 13.869, 17.086], [-2.97, 10.578, 19.314], [-4.912, 14.462, 19.314], [-0.381, 11.872, 19.314], [-2.323, 15.756, 19.314], [-4.265, 19.64, 19.314], [-7.178, 15.756, 19.314], [-2.647, 13.167, 19.314], [-4.589, 17.051, 19.314], [-0.058, 14.462, 19.314], [-5.236, 11.872, 19.314], [-1.999, 8.636, 21.411], [-3.941, 12.52, 21.411], [-5.883, 16.404, 21.411], [-1.352, 13.814, 21.411], [-3.294, 17.698, 21.411], [-1.676, 11.225, 21.411], [-3.618, 15.109, 21.411], [-5.56, 18.993, 21.411], [-1.028, 16.404, 21.411], [-6.207, 13.814, 21.411]]}, "structure_relaxed_by_DFT": {"cell_angstrom": [[3.237, 6.473, 0.0], [-6.473, 6.473, 0.0], [0.0, 0.0, 26.911]], "elements": ["Zr", "Zr", "Zr", "Zr", "Zr", "Zr", "N", "N", "N", "N", "N", "N", "Zr", "Zr", "Zr", "Zr", "Zr", "Zr", "N", "N", "N", "N", "N", "N", "Zr", "Zr", "Zr", "Zr", "Zr", "Zr", "N", "N", "N", "N", "N", "N", "Zr", "Zr", "Zr", "Zr", "Zr", "Zr", "N", "N", "N", "N", "N", "N", "Pd", "Pd", "Pd", "Pd", "Pd", "Cu", "Cu", "Cu", "Cu", "Cu", "Pd", "Pd", "Pd", "Pd", "Pd", "Cu", "Cu", "Cu", "Cu", "Cu", "Pd", "Pd", "Pd", "Pd", "Pd", "Cu", "Cu", "Cu", "Cu", "Cu", "Pd", "Pd", "Pd", "Pd", "Pd", "Cu", "Cu", "Cu", "Cu", "Cu"], "positions_angstrom": [[-1.618, 4.854, 5.649], [-1.618, 8.091, 5.649], [-1.618, 11.328, 5.649], [-4.855, 8.091, 5.649], [1.618, 4.854, 5.649], [1.618, 8.091, 5.649], [-3.236, 6.472, 5.5], [-3.236, 9.709, 5.5], [-3.236, 12.946, 5.5], [0.0, 3.236, 5.5], [0.0, 6.472, 5.5], [0.0, 9.709, 5.5], [-3.236, 3.236, 7.828], [-3.236, 6.473, 7.828], [-3.236, 9.71, 7.828], [0.0, 0.0, 7.828], [0.0, 3.236, 7.828], [0.0, 6.473, 7.828], [-1.618, 4.855, 7.828], [-1.618, 8.091, 7.828], [-4.855, 4.855, 7.828], [-4.855, 8.091, 7.828], [1.618, 4.855, 7.828], [-1.618, 1.618, 7.828], [-1.618, 4.856, 10.085], [-1.625, 8.095, 10.089], [-4.856, 4.853, 10.087], [-4.85, 8.085, 10.092], [1.616, 4.848, 10.089], [-1.619, 1.616, 10.096], [-3.231, 6.47, 10.219], [-3.244, 9.709, 10.216], [-0.004, -0.004, 10.222], [0.003, 3.227, 10.224], [-0.005, 6.478, 10.224], [-3.235, 3.237, 10.221], [-0.001, 9.755, 12.539], [-3.229, 6.488, 12.592], [-3.239, 9.678, 12.599], [3.236, 6.422, 12.54], [0.01, 3.232, 12.548], [-0.022, 6.481, 12.54], [-1.606, 4.828, 12.27], [-1.63, 8.117, 12.259], [-4.858, 4.852, 12.234], [-4.845, 8.061, 12.263], [1.602, 4.873, 12.28], [-1.62, 1.613, 12.317], [-2.955, 10.611, 15.039], [-4.913, 14.502, 14.592], [-0.405, 11.884, 15.006], [-2.291, 15.782, 15.002], [-4.303, 19.657, 14.996], [-7.209, 15.755, 15.073], [-2.637, 13.209, 15.099], [-4.599, 17.092, 14.928], [-0.063, 14.485, 15.052], [-5.225, 11.889, 14.907], [-1.988, 8.635, 17.132], [-3.959, 12.505, 17.093], [-5.868, 16.433, 17.083], [-1.357, 13.834, 17.135], [-3.29, 17.711, 17.048], [-1.668, 11.239, 17.144], [-3.689, 15.082, 17.01], [-5.57, 19.002, 17.118], [-1.022, 16.408, 17.127], [-6.13, 13.863, 17.001], [-2.966, 10.58, 19.203], [-4.908, 14.464, 19.203], [-0.377, 11.875, 19.203], [-2.319, 15.758, 19.203], [-4.261, 19.642, 19.203], [-7.174, 15.758, 19.203], [-2.642, 13.169, 19.203], [-4.584, 17.053, 19.203], [-0.053, 14.464, 19.203], [-5.232, 11.875, 19.203], [-1.995, 8.638, 21.3], [-3.937, 12.522, 21.3], [-5.879, 16.406, 21.3], [-1.348, 13.817, 21.3], [-3.29, 17.7, 21.3], [-1.672, 11.227, 21.3], [-3.613, 15.111, 21.3], [-5.555, 18.995, 21.3], [-1.024, 16.406, 21.3], [-6.203, 13.816, 21.3]]}, "run_times": ["search of a film's placings with PET-MAD (88 atoms): 38 s on 16 vCPUs (AMD EPYC).", "r²SCAN+rVV10 relaxation of a slab, 5 runs (40 to 88 atoms): 51 to 189 s each on 16 vCPUs (AMD EPYC, Intel Xeon)."]}